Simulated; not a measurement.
{"step": "CHCHCCHCHCHO* + O* → CHCHCCHCHCO* + OH*", "face": "Rh(100)", "about": "Part of a network of reactions for the thermal atomic layer deposition of Rh on itself. The slab was cut from the crystal at rev-vdW-DF2's lattice (a = 3.811 Å), and is 7.6 Å thick, with its lowest 60% of atoms held. In rev-vdW-DF2 its surface energy is 14% above that of the lowest face that was tried, (111). In rev-vdW-DF2's tests of this slab with Cl, CO and an adatom, a finer k-mesh than the energies' moved an energy of adsorption by up to 0.01 eV (0.6%), a wider cell (where the site was the same) by 0.007 eV (0.4%), and more held layers by 0.02 eV (1.1%), where the percentages are of those energies' mean size.", "method": "Plane-wave PAW DFT in our DFT code. rev-vdW-DF2 made the structures and vibrations, from starts that learned potentials proposed, and r²SCAN+rVV10, optB88-vdW and RPBE are single points on those structures. optB88-vdW is close kin to rev-vdW-DF2, so their agreement shows little, and RPBE has no dispersion, so it binds large fragments too weakly. A star marks what is adsorbed. Each fragment is alone in its cell on a clean face, where a film that grows is crowded and rough. Energies are electronic, with no zero-point energy unless they say so. The slab is Rh80, with its lowest 48 atoms held, in a cell of 1.16 nm² by 25 Å, with a dipole correction. Its k-mesh is 2×2 shifted for structures and 3×3 for energies, which are extrapolated from a Gaussian smearing of 0.2 eV. Each energy had a search for lower electronic states. rev-vdW-DF2's also tested for a magnet, and the other methods have spin only where it found one. Wavenumbers are with the slab held still, so by the reduced mass the stretch of a bond to one of its atoms is too low, by up to about half where that atom is much the lighter. Reactants and products are each at their lowest found, and apart, from runs that aren't among those timed here. Atoms count as bonded within 1.22 times the sum of their covalent radii plus 0.1 Å, and hollows of different stacking aren't told apart.", "search": "The learned potential PET-MAD began 18 scans and 40 guesses with the bonds half made, and refined the lowest, which it also tried at 24 other places. Another learned potential climbed from 32 copies of the lowest tops. DFT tried 2 of the lowest paths, and a lower one may exist. Moves between sites and conformers are taken to be faster than the step. One calculator jumped between all these structures, which is the likely cause of any warning on its trajectory's energy.", "known_errors": ["Against 15 barriers of small molecules on Ru, Rh, Ir and NiAl, derived from measurements (three are those of functionals that match molecular beams, one of them RPBE), the mean absolute error was 0.41 eV (46% of the mean size) in rev-vdW-DF2, 0.50 (55%) in r²SCAN+rVV10, 0.35 (39%) in optB88-vdW and 0.16 (18%) in RPBE. On average rev-vdW-DF2 put the 7 from the gas 0.56 eV (77%) too low, the 5 splittings on the surface 0.29 eV (31%) too low and the 3 recombinations 0.28 eV (22%) too high. In rev-vdW-DF2, 29 differences between them of over 0.2 eV (0.87 on average) were 58% off, and 86% had the right sign. So rev-vdW-DF2 missed our pass mark (0.2 eV and 25%, with differences under 50% off and 85% right in sign). RPBE met it. Trends between faces are barely tested. No measured case had a halogen, a precursor or a large ligand, or was on Mo or a silicide.", "A random 162 steps were searched again on PET-MAD alone, about three times as hard and from another seed. In rev-vdW-DF2 its top was over 0.1 eV lower (about 14% of a typical barrier) in 24, and that much higher in 11. Only 10 of the lower ones were converged saddles that lead to the products, and those were at most 0.5 eV lower.", "As a test of the program alone, VASP made r²SCAN+rVV10 single points on the same structures for 1099 steps of smaller fragments without spin. Its barriers differed from our DFT code's by a mean 0.004 eV (0.6% of their mean size), and by at most 0.03."], "outcome": "The top is a saddle that was converged on DFT's forces, with a negative curvature along its mode. DFT relaxations from its two sides gave the structures before and after it. Those could stop at 0.05 eV/Å, so either may be a shelf and no true minimum.", "top_above_the_reactants_eV": {"rev-vdW-DF2": 1.12, "r²SCAN+rVV10": 1.3, "optB88-vdW": 1.11, "RPBE": 1.0, "range": "0.30 eV, 26% of their mean size (0.19 eV without RPBE)"}, "reaction_energy_eV": {"rev-vdW-DF2": -0.46, "r²SCAN+rVV10": -0.43, "optB88-vdW": -0.49, "RPBE": -0.65, "range": "0.22 eV, 43% of their mean size (0.06 eV without RPBE)", "signs": "agree"}, "rates": {"about": "By transition-state theory, at kT/h over the highest in free energy of the top and the two sides, with no tunnelling, diffusion or count of equivalent paths. Where two fragments meet, a constant is per site, and is to be multiplied by both coverages. The adsorbate's atoms vibrate harmonically on a rigid slab, with imaginary modes and those under 50 cm⁻¹ raised to that, which understates the entropy of what is loosely bound.", "°C": [200, 300, 400], "forward": {"rev-vdW-DF2_zero_point_change_to_the_top_eV": -0.11, "rev-vdW-DF2_prefactor_over_the_top_at_300_°C_per_s": "4.6e+12", "log10_rate_constant_per_s": {"rev-vdW-DF2": [1.8, 3.8, 5.1], "r²SCAN+rVV10": [-0.1, 2.2, 3.8], "optB88-vdW": [1.9, 3.8, 5.2], "RPBE": [3.1, 4.8, 6.0], "range": [3.2, 2.6, 2.2], "range_without_RPBE": [2.0, 1.6, 1.4]}}, "backward": {"rev-vdW-DF2_zero_point_change_to_the_top_eV": -0.15, "rev-vdW-DF2_prefactor_over_the_top_at_300_°C_per_s": "4.5e+12", "log10_rate_constant_per_s": {"rev-vdW-DF2": [-2.5, 0.1, 2.0], "r²SCAN+rVV10": [-4.2, -1.2, 0.8], "optB88-vdW": [-2.8, -0.1, 1.8], "RPBE": [-3.2, -0.5, 1.5], "range": [1.7, 1.3, 1.2], "range_without_RPBE": [1.7, 1.3, 1.2]}}}, "in_rev-vdW-DF2": {"apart": {"CHCHCCHCHCHO*": "C to 2 Rh (×4); C to 1 Rh (×2); H to 1 Rh; O to 2 Rh", "O*": "O to 4 Rh", "CHCHCCHCHCO*": "C to 2 Rh (×4); C to 1 Rh (×2); O to 2 Rh", "OH*": "O to 2 Rh"}, "along_the_path": {"before": {"eV_against_the_top_on_the_structures_mesh": -1.01, "parting_C10–H11_Å": 1.1, "forming_H11–O13_Å": 2.78, "bonded": "C to 2 Rh (×4); C to 1 Rh (×2); H to 1 Rh; O to 2 Rh (×2)"}, "top": {"eV_against_the_top_on_the_structures_mesh": 0.0, "parting_C10–H11_Å": 1.43, "forming_H11–O13_Å": 1.21, "bonded": "C to 2 Rh (×2); C to 1 Rh (×4); O to 1 Rh; O to 2 Rh"}, "after": {"eV_against_the_top_on_the_structures_mesh": -0.84, "parting_C10–H11_Å": 2.39, "forming_H11–O13_Å": 0.99, "bonded": "C to 2 Rh (×3); C to 1 Rh (×3); O to 2 Rh"}}, "at_the_top": {"bonds_to_the_slab_Å": {"C1–Rh(s)": [2.01, 2.1], "C3–Rh(s)": [2.52], "C5–Rh(s)": [2.05, 2.07], "C6–Rh(s)": [2.34], "C8–Rh(s)": [2.15], "C10–Rh(s)": [2.12], "O12–Rh(s)": [2.07], "O13–Rh(s)": [1.99, 2.01]}, "own_bonds_Å": {"C1–C3": 1.42, "C3–C5": 1.45, "C5–C6": 1.45, "C6–C8": 1.45, "C8–C10": 1.45, "C10–O12": 1.3, "H11–O13": 1.21}, "bader_charge_e": -1.39, "bader_charges_e": {"C1": -0.22, "C3": -0.06, "C5": -0.19, "C6": -0.07, "C8": -0.12, "C10": 0.47, "O12": -1.01, "O13": -0.85}, "work_function_eV": {"clean": 5.37, "with_it": 5.03}, "d_band_centre_of_the_bonded_atoms_when_clean_eV": -1.69, "largest_move_of_a_slab_atom_Å": 0.13, "wavenumbers_cm-1": "1439i 123 126 220 242 312 329 340 353 356 379 416 439 458 492 510 551 591 605 740 799 837 866 985 1017 1067 1118 1136 1164 1191 1201 1276 1319 1356 1376 2678 2966 2994 3002", "structure_Å": "C1 0.00 0.00 1.61; H2 0.86 -0.06 2.29; C3 -1.23 -0.57 2.03; H4 -1.21 -1.28 2.87; C5 -2.54 -0.13 1.58; C6 -3.69 -0.88 2.02; H7 -3.53 -1.76 2.66; C8 -5.06 -0.42 1.91; H9 -5.28 0.68 2.02; C10 -6.21 -1.31 1.93; H11 -6.30 -2.74 1.88; O12 -7.43 -0.86 1.97; O13 -6.55 -3.87 1.52; Rh(s) 0.12 -1.44 0.09; Rh(s) 0.12 1.29 0.07; Rh(s) -2.59 -1.54 0.07; Rh(s) -2.58 1.28 0.10; Rh(s) -5.27 -1.43 0.03; Rh(s) -8.00 -1.37 0.05; Rh(s) -7.98 -4.10 0.12; Rh(s) -5.21 -4.16 0.08"}}, "run_times": ["a search for a fragment's poses with the learned potential PET-MAD (92 atoms): 1,359 s on 16 vCPUs (Intel Xeon).", "a search for a step's saddles with the learned potential PET-MAD (93 atoms): 1,819 s on 16 vCPUs (AMD EPYC).", "rev-vdW-DF2 search for a saddle and its ends in our DFT code, with the learned potential PET-MAD choosing the steps (93 atoms): 1,626 s on 16 vCPUs (Intel Xeon).", "rev-vdW-DF2 relaxation of a slab in our DFT code (80 atoms): 67 s on 16 vCPUs (Intel Xeon).", "rev-vdW-DF2 single point on a slab in our DFT code, with a search for lower electronic states, 3 runs (80 to 93 atoms): 36 to 598 s each on 16 vCPUs (AMD EPYC).", "r²SCAN+rVV10 single point on a slab in our DFT code, with a search for lower electronic states, 2 runs (80 to 93 atoms): 157 to 251 s each on 16 vCPUs (AMD EPYC, Intel Xeon).", "optB88-vdW single point on a slab in our DFT code, with a search for lower electronic states, 2 runs (80 to 93 atoms): 129 to 136 s each on 16 vCPUs (Intel Xeon).", "RPBE single point on a slab in our DFT code, with a search for lower electronic states, 2 runs (80 to 93 atoms): 85 to 153 s each on 16 vCPUs (AMD EPYC, Intel Xeon).", "searches for saddles and their ends with a learned potential, and not DFT (93 atoms): 31 s on one shared H100.", "rev-vdW-DF2 force constants of an adsorbate by finite differences in our DFT code, 3 runs (93 atoms): 613 to 786 s each on 16 vCPUs (AMD EPYC, Intel Xeon)."]}